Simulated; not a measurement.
{"property": "capture of carriers at a defect's level", "host": "diamond", "formula": "C", "space_group": "Fd-3m", "defect": "Be on a site of C", "symbol": "Be_C", "level": "(-1/-2)", "series": ["Capture at the levels of Be_C in diamond", "Capture at the (-1/-2) level of Be_C in diamond, alone and with a neighbouring defect", "Capture at the (-1/-2) level of defects on a site of C in diamond", "Capture at the (-1/-2) level of Be on a group-IV site, in several hosts"], "method": "Every value is calculated by DFT, and not measured, in our plane-wave PAW DFT code. Each is under its method's name: the screened hybrid HSE06; DD-r²SCAN, which is r²SCAN with a share of 1/ε∞ = 0.173 of unscreened exact exchange; the middle-range hybrid HISS; or plain r²SCAN, whose gap is too narrow. The cell has 216 sites, on r²SCAN's lattice, with a shifted 2×2×2 k-mesh and smooth cutoffs centred on 390 eV (HSE06, DD-r²SCAN, HISS and r²SCAN). Each charge's start came from a search of many sites, shapes and spins in r²SCAN and HSE06, on an earlier build. HSE06 relaxed those starts. To find two states that a downhill path joins, one charge's structure is then given the other charge and relaxed. Each method relaxed both states at those spins, and followed each along the line through the minima, with closed shells kept unpolarised. Lower electronic states were searched for at both minima's structures, and not at the other points. The points take a looser SCF tolerance than the default, which moved a test's energy by under 0.2 meV. Where the carrier leaves its orbital on the defect, the difference of the two curves is extended as a straight line. Levels have Kumagai and Oba's correction (Phys. Rev. B 89, 195205), and count from that method's own band edges. Cross-sections follow Alkauskas, Yan and Van de Walle (Phys. Rev. B 90, 075202), on each method's anharmonic curves. All take HSE06's electron–phonon coupling with the bands within 26 meV of the edge, uncorrected for the cell's charge, and a point charge's Sommerfeld factor at HSE06's harmonic mean mass. That analysis is by our own code. There is no spin–orbit coupling, dispersion term, vibrational entropy or narrowing of the gap by vibrations.", "lab_check": {"result": "This kind missed most of the marks that were set before it was compared with measurements. Only its levels passed. The figures are HSE06's, mostly for Si, Ge and GaN, and no gate oxide or silicon nitride was checked.", "levels": "Passed in HSE06 and DD-r²SCAN, and missed in the other two. 55 of 57 were found, and missed by 0.13 eV on average (10% of the gap), and by up to 0.67. DD-r²SCAN's missed by 0.13, HISS's by 0.18 and r²SCAN's by 0.28. Differences within a host missed by 0.14 eV, which is 90% of their mean size, though those over 0.2 eV had the right sign in 93% of pairs. The only three in oxides (Ga₂O₃ and ZnO) were all about 0.4 eV too shallow (34 to 71% of their depth). HSE06's gaps of GaN and AlN are 8% too narrow, and the other hybrids' 5 to 16% too wide. Oxides' gaps may be further off.", "relaxation_energies": "Missed. 20 were too large by 0.17 eV on average (53% of the measured mean), as an offset and not a factor, and the other hybrids' were larger still. In GaN about 0.07 eV of that comes from how the measured ones are defined. Changes within a host were good to 28%, and those over 0.1 eV had the right sign in 96% of pairs. Ten phonon energies were 37% too low, largely as they leave out the ions beyond the cell.", "light": "Missed. All 16 energies were too low, by 0.45 eV on average (17%; DD-r²SCAN's missed by 12% and HISS's by 11%) and by up to 1.3 in ZnO, though changes over 0.2 eV within a host all had the right sign. Ten widths in GaN were within 11% on average, but their order was unreliable.", "cross_sections": "Missed badly. 30 of 44 got a value. The 16 that release under three times their relaxation energy were off by a median factor of 10, and by up to 10⁵. The other 14 were off by a median factor of about 6,000, and by up to 10¹⁰ or more, nearly all too low, as were all 7 at attractive centres.", "barriers": "Missed. The cross-sections' own had a value for only 11, which missed by 0.02 eV on average, or as much as their size. Of the 16 classical barriers on the curves, 8 were under 0.1 eV, and the rest were 0.12 to 2.3 eV. So a high barrier or a small cross-section here doesn't show that the real capture is slow."}, "known_error": "A random sample, of 69 levels of 25 defects, was repeated in HSE06 in a cell about twice as large, at one k-point. In gaps over 2 eV the levels moved by 0.3% of the gap on average, the relaxation energies by 1.5% of their mean and the barriers by 5% of theirs. In narrower gaps those were 1.3%, 7% and 27%, the last mostly in a few cases. Cross-sections typically moved under twofold, but at worst by over 10⁵ (in Ge). By the later, fuller set of those repeats, about one in nine distances between the minima, and one in seven Huang–Rhys factors, moved by 10% or more. Searching 26 crossings in all coordinates changed their barriers by about 20% of their mean, and lowered 5 by over 0.1 eV. In a small cell, VASP's HSE06 repeated 172 sums of the two relaxation energies to 0.3% of their mean in the wider gaps, and to 0.5% in the narrower. In one more it ended in another electronic state, and was 55% higher. A barrier that rests on an extended curve is rough. Searching 61 defects again, with three times the random moves, found a lower state at 7 of their 183 stable charges (4%).", "definitions": "Q is the mass-weighted distance along the straight line from the higher charge's minimum (x = 0) to the lower's (x = 1). A charge's relaxation energy is its energy at the other's structure above its own minimum. Its phonon energy is from the cell's curvature along Q about that minimum, and its Huang–Rhys factor counts the phonons in its relaxation. A barrier on the curves is the least classical energy at which the two states meet, with the carrier at its band's edge. Tunnelling or a crossing off the line can make a real activation energy far lower, and a repulsive centre's field adds to it. Marcus's is (released − λ)²/4λ, for the mean relaxation energy λ, where the two are within twofold. A capture is inverted if it releases more than the final charge's relaxation energy. Light's energies are vertical ones, between the level and that band's edge. They're given where they lie in the gap and both charges keep the carrier on the defect, and don't show that it glows. A width is at half height, for a Gaussian. It takes one vibration along the line for all those in the cell, and so is narrower than they would give wherever soft and stiff ones both take part. A cross-section is for direct capture by many phonons alone, into one final structure, and is the coefficient over √(3kT/m), with the density-of-states mass. It leaves out capture through excited or hydrogen-like states, other vibrations, Auger capture and light, so a real one can be far larger. The carrier is taken to be in its band, though many oxides trap holes by themselves. A host's atom between the sites, with an empty site beside it, has sometimes just swung aside by about 1 Å, with its bonds whole. A small v is a vacancy.", "notes_with_values_in_HSE06_unless_they_name_another_method": ["Some of these results are doubtful; see the notes after them."], "band_gap_eV": {"HSE06": 5.29, "DD-r²SCAN": 5.59, "HISS": 6.02, "r²SCAN": 4.36}, "level_above_valence_band_eV": {"HSE06": 2.25, "DD-r²SCAN": 2.38, "HISS": 2.57, "r²SCAN": 1.82}, "distance_between_the_minima_u½Å": {"HSE06": 0.46, "DD-r²SCAN": 0.46, "HISS": 0.49, "r²SCAN": 0.43}, "longest_move_of_an_atom_Å": {"HSE06": 0.1, "DD-r²SCAN": 0.11, "HISS": 0.11, "r²SCAN": 0.1}, "states": [{"charge": -1, "net_spin_μB": 1, "structure_in_HSE06": "One Be lies on a 4-fold site of C, with 4 C at 1.63 to 1.80 Å.", "relaxation_energy_eV": {"HSE06": 0.32, "DD-r²SCAN": 0.33, "HISS": 0.39, "r²SCAN": 0.19}, "phonon_energy_meV": {"HSE06": 106, "DD-r²SCAN": 107, "HISS": 109, "r²SCAN": 105}, "Huang_Rhys_factor": {"HSE06": 3.0, "DD-r²SCAN": 3.1, "HISS": 3.5, "r²SCAN": 1.8}}, {"charge": -2, "net_spin_μB": 0, "structure_in_HSE06": "One Be lies on a 4-fold site of C, with 4 C at 1.65 Å.", "relaxation_energy_eV": {"HSE06": 0.36, "DD-r²SCAN": 0.39, "HISS": 0.44, "r²SCAN": 0.31}, "phonon_energy_meV": {"HSE06": 129, "DD-r²SCAN": 132, "HISS": 135, "r²SCAN": 126}, "Huang_Rhys_factor": {"HSE06": 2.8, "DD-r²SCAN": 2.9, "HISS": 3.3, "r²SCAN": 2.5}}], "electron_capture": {"reaction": "Be_C(-1) + e⁻ → Be_C(-2)", "centre": "repulsive", "energy_released_eV": {"HSE06": 3.05, "DD-r²SCAN": 3.21, "HISS": 3.45, "r²SCAN": 2.53}, "barrier_on_the_curves_eV": {"HSE06": "over 2.5", "DD-r²SCAN": "over 2.5", "HISS": "over 2.5", "r²SCAN": "over 2.5"}, "Marcus's_barrier_eV": {"HSE06": "over 2.5", "DD-r²SCAN": "over 2.5", "HISS": "over 2.5", "r²SCAN": "over 2.5"}, "emitted_light_eV": {"HSE06": 2.69, "DD-r²SCAN": 2.82, "HISS": 3.01, "r²SCAN": 2.22}, "its_width_at_0_K_eV": {"HSE06": 0.49, "DD-r²SCAN": 0.51, "HISS": 0.55, "r²SCAN": 0.46}, "absorbed_light_that_frees_the_carrier_eV": {"HSE06": 3.36, "DD-r²SCAN": 3.54, "HISS": 3.84, "r²SCAN": 2.72}, "doubts_on_the_cross_section": "In HSE06 the capture releases over three times its relaxation energy, where one vibration gives far too little, and other routes usually take over.", "direct_multiphonon_cross_section_at_300_K_cm²": {"HSE06": "under 1e-24", "DD-r²SCAN": "under 1e-24", "HISS": "under 1e-24", "r²SCAN": "under 1e-24"}, "in_HSE06": {"coupling_eV_per_u½Å": 0.04, "coupling_taken_at": "Be_C(-1)", "Sommerfeld_factor_at_300_K": 0.00065}}, "hole_capture": {"reaction": "Be_C(-2) + h⁺ → Be_C(-1)", "centre": "attractive", "energy_released_eV": {"HSE06": 2.25, "DD-r²SCAN": 2.38, "HISS": 2.57, "r²SCAN": 1.82}, "barrier_rests_on_an_extended_curve_in": "HSE06, DD-r²SCAN, HISS and r²SCAN", "barrier_on_the_curves_eV": {"HSE06": "over 2.5", "DD-r²SCAN": "over 2.5", "HISS": "over 2.5", "r²SCAN": "over 2.5"}, "Marcus's_barrier_eV": {"HSE06": "over 2.5", "DD-r²SCAN": "over 2.5", "HISS": "over 2.5", "r²SCAN": 2.49}, "emitted_light_eV": {"HSE06": 1.93, "DD-r²SCAN": 2.05, "HISS": 2.18, "r²SCAN": 1.64}, "its_width_at_0_K_eV": {"HSE06": 0.44, "DD-r²SCAN": 0.45, "HISS": 0.5}, "absorbed_light_that_frees_the_carrier_eV": {"HSE06": 2.61, "DD-r²SCAN": 2.77, "HISS": 3.01, "r²SCAN": 2.14}, "doubts_on_the_cross_section": "In HSE06 the capture releases over three times its relaxation energy, where one vibration gives far too little, and other routes usually take over. An attractive centre often captures much faster through its hydrogen-like states.", "direct_multiphonon_cross_section_at_300_K_cm²": {"HSE06": 5.1e-21, "DD-r²SCAN": 2.1e-21, "HISS": 2.1e-21, "r²SCAN": 3e-19}, "its_range_among_the_hybrids_in_decades": 0.4, "in_HSE06": {"coupling_eV_per_u½Å": 0.19, "coupling_taken_at": "Be_C(-1)", "Sommerfeld_factor_at_300_K": 32.0, "coefficient_at_300_K_cm³_per_s": 7.7e-14, "cross_section_cm²": {"150 K": 9.6e-21, "450 K": 4.6e-21}, "its_activation_energy_near_300_K_eV": -0.02}}, "agreement_between_methods": {"the_level_lies": {"in the gap's lower half": "HSE06, DD-r²SCAN, HISS and r²SCAN"}, "the_lower_barrier_on_the_curves_is": {"neither, within 0.05 eV or both too high": "HSE06, DD-r²SCAN, HISS and r²SCAN"}, "the_electron's_capture_is": {"inverted": "HSE06, DD-r²SCAN, HISS and r²SCAN"}, "the_hole's_capture_is": {"inverted": "HSE06, DD-r²SCAN, HISS and r²SCAN"}, "range_of_λ_among_the_hybrids_as_percent_of_its_mean": 20}, "atoms_in_HSE06": {"orbital_that_takes_the_carrier": "By Löwdin's projections at x = 0.5 and one k-point, which can make like atoms differ, it has 47% on C4 (mostly p), and 5% on the half of the atoms that is furthest from the defect.", "bonds_and_near_distances_that_change_most_Å_from_-1_to_-2": ["C4–Be1 1.799 → 1.648", "C2–Be1 1.627 → 1.648", "C3–Be1 1.627 → 1.648", "C1–Be1 1.627 → 1.648", "C8–C6 1.553 → 1.533", "C5–C7 1.553 → 1.533"], "columns": "atom | place at x = 0, in Å from the defect's middle | move to x = 1, in Å | moments at x = 0 and 1, in μB", "nearest_atoms": ["Be1 | 0.00 0.00 0.00 | 0.06 0.06 0.06 | 0.08 0.00", "C1 | -0.89 -0.89 1.04 | -0.01 -0.01 -0.03 | 0.04 0.00", "C2 | 1.04 -0.89 -0.89 | -0.03 -0.01 -0.01 | 0.04 0.00", "C3 | -0.89 1.04 -0.89 | -0.01 -0.03 -0.01 | 0.04 0.00", "C4 | 1.04 1.04 1.04 | -0.03 -0.03 -0.03 | 0.37 0.00", "C5 | 0.06 1.84 1.84 | 0.02 0.01 0.01 | 0.03 0.00", "C6 | 1.84 0.06 1.84 | 0.01 0.02 0.01 | 0.03 0.00", "C7 | 0.95 2.74 2.74 | 0.00 0.00 0.00 | 0.03 0.00", "C8 | 2.74 0.95 2.74 | 0.00 0.00 0.00 | 0.03 0.00"]}, "curves_in_HSE06": {"columns": "x | Q in u½Å | the cell's energy in eV above its own minimum, of Be_C(-1) | of Be_C(-2). Brackets mark a point that the curve leaves out, as one charge's electrons are changing their state there or before it, and a dash one that wasn't obtained.", "points": ["-3.56 | -1.63 | 2.577 | 4.979", "-2.49 | -1.14 | 1.367 | 3.263", "-1.54 | -0.70 | 0.567 | 1.923", "-0.69 | -0.32 | 0.125 | 0.946", "0.00 | 0.00 | 0.000 | 0.362", "0.25 | 0.11 | 0.018 | 0.210", "0.50 | 0.23 | 0.074 | 0.097", "0.75 | 0.34 | 0.172 | 0.025", "1.00 | 0.46 | 0.315 | 0.000", "1.60 | 0.73 | (0.357) | 0.161", "2.14 | 0.97 | – | 0.631", "2.64 | 1.21 | – | 1.433", "3.14 | 1.43 | – | 2.640"]}, "host_crystal": {"primitive_cell_Å": ["0.0000 1.7799 -1.7799", "-1.7799 -1.7799 0.0000", "0.0000 1.7799 1.7799"], "supercell_matrix": [[-3, 0, 3], [-3, 0, -3], [-3, -6, -3]], "nearest_image_Å": 10.7, "means_over_directions_in_r²SCAN": {"optical_permittivity": 5.78, "static_permittivity": 5.78}, "masses_of_one_band_and_valley_in_HSE06": {"electron": {"density_of_states": 0.48, "harmonic_mean": 0.37}, "hole": {"density_of_states": 0.61, "harmonic_mean": 0.33}}}, "notes_on_the_results": {"notes_with_values_in_HSE06_unless_they_name_another_method": ["In r²SCAN the carrier changes its orbital on the defect between the minima. The curves keep to one orbital, so barriers beyond that change are less sure."]}, "run_times": ["HSE06 relaxation and search for lower electronic states in our DFT code, 3 runs (216 atoms): 25 to 27 s each on one H200.", "HSE06 in our DFT code: both charges' relaxations, the points of both curves, and the searches for lower electronic states (216 atoms): 215 s on one H200.", "HSE06 relaxation of the perfect supercell, and band edges in the primitive cell, in our DFT code (216 atoms): 9 s on one H200.", "HSE06 electron–phonon couplings with the band edges in our DFT code (216 atoms): 99 s on one H200.", "DD-r²SCAN in our DFT code: both charges' relaxations, the points of both curves, and the searches for lower electronic states (216 atoms): 253 s on one H200.", "DD-r²SCAN relaxation of the perfect supercell, and band edges in the primitive cell, in our DFT code (216 atoms): 15 s on one H200.", "HISS in our DFT code: both charges' relaxations, the points of both curves, and the searches for lower electronic states (216 atoms): 246 s on one H200.", "HISS relaxation of the perfect supercell, and band edges in the primitive cell, in our DFT code (216 atoms): 27 s on one H200.", "r²SCAN in our DFT code: both charges' relaxations, the points of both curves, and the searches for lower electronic states (216 atoms): 817 s on 32 vCPUs (AMD EPYC).", "r²SCAN relaxation of the perfect supercell, and band edges in the primitive cell, in our DFT code (216 atoms): 27 s on 32 vCPUs (Intel Xeon)."]}